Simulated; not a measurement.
{"formula": "K2SrI2Cl2", "space_group": "I4/mmm", "property": "refractive index and optical absorption", "method": {"name": "r²SCAN with spin–orbit coupling, by independent particles, with the shift that would give HSE06's gap without the coupling, and without excitons, local fields or phonons", "program": "dft", "known_error": "In our tests it missed 15 measured gaps of compounds of Tl, Pb or Bi by 0.4 eV on average, mostly too low, and eight refractive indices were 4% too high."}, "notes": ["Each transition is smeared by 0.1 eV, which limits how well an onset is placed.", "The onsets rest on HSE06's gap, which is too narrow in such halides, and leave out excitons, which lower a real edge and so take back part of that error. In our tests on five, that gap lay from 1.5 eV under the measured edge of absorption to 0.3 above it.", "The remaining notes are on the crystal's structure and ground state.", "The gap of a halide in r²SCAN+rVV10 is typically 25 to 35% too narrow, by our tests.", "With spin–orbit coupling a gap in r²SCAN+rVV10 is usually too narrow, so it needn't be nearer the real one than the gap without."], "structure": {"cell": {"a": 5.525, "c": 18.144}, "sites": [["K", "4e", 0, 0, 0.3672], ["Sr", "2a", 0, 0, 0], ["I", "4e", 0, 0, 0.1768], ["Cl", "4c", 0, 0.5, 0]], "relaxed_in": "r²SCAN+rVV10", "starting_structure": "a calculated one from the Alexandria database"}, "values": {"refractive_index_at_long_wavelengths": 1.69, "electronic_permittivity": 2.87, "refractive_index_at_589_nm": 1.73, "refractive_index_at_589_nm_by_polarisation": {"across c": 1.72, "along c": 1.75}, "birefringence_at_long_wavelengths": 0.033, "birefringence_at_589_nm": 0.037, "abbe_number": 28, "onset_of_direct_absorption_at_1_per_μm_eV": 4.57, "onset_above_band_gap_eV": 0.11, "onset_of_direct_absorption_at_10_per_μm_eV": 5.61, "direct_absorption_at_589_nm_per_μm": 0, "efficiency_of_an_ideal_solar_cell_0.5_μm_thick_by_direct_absorption_percent": 0.0}, "ground_state": {"method": "r²SCAN+rVV10", "program": "dft", "energy_above_hull_meV_per_atom": 95, "magnetic_order": "none"}, "notes_on_the_results": {"notes": ["Every transition is moved up by 0.36 eV, which without the coupling would make the least direct gap 4.76 eV, as in HSE06. The coupling narrows r²SCAN's least direct gap by 0.30 eV, to 4.11 eV, which the shift makes 4.46 eV. It narrows r²SCAN's band gap by 0.30 eV, and the same change turns the 4.76 eV in HSE06 into 4.46 eV.", "Some polarisation reaches 1 per μm at 4.53 eV, and at 4.67 eV all of them do, a spread of 0.15 eV. By axis, it is first reached at 4.53 eV across c and 4.67 eV along c.", "Up to 11 eV, the mean ε₂, smoothed by 0.1 eV, has peaks of 3.5 at 6.8 eV and 4.7 at 8.1 eV.", "Without the coupling, by the same functional and shift, absorption would reach 1 per μm at 4.81 eV, which is 0.05 eV above its band gap of 4.76 eV; the spread between polarisations would be 0.23 eV; the index at 589 nm would be 1.73; the Abbe number would be 28.5; a film's efficiency would be 0.0%."]}, "run_times": {"this_property": ["r²SCAN single point, 2 runs (7 atoms): 6 s (32 k-points) and 11 s (147 k-points) on 4 vCPUs (Intel Xeon).", "r²SCAN single point with band energies, 2 runs (7 atoms, 32 k-points): 6 s (bands at 3 k-points) and 17 s (bands at 49 k-points) on 4 vCPUs (Intel Xeon).", "HSE06 single point with band energies (7 atoms, 25 k-points, bands at 5 k-points): 17 s on 16 vCPUs (Intel Xeon).", "r²SCAN+SOC single point with band energies (7 atoms, 32 k-points, with a search for the band edges over many further k-points): 14 s on 16 vCPUs (Intel Xeon).", "r²SCAN+SOC single point with independent-particle optics (7 atoms, 147 k-points, 9,408-point k-mesh for the optics, 180 bands): 15 min on 16 vCPUs (Intel Xeon).", "r²SCAN single point with independent-particle optics (7 atoms, 147 k-points, 9,408-point k-mesh for the optics, 90 bands): 49 s on 16 vCPUs (Intel Xeon).", "r²SCAN single point with independent-particle optics (7 atoms, 75 k-points, 90 bands, k·p interpolation between the k-points): 33 s on 4 vCPUs (Intel Xeon).", "Together these used 4.4 vCPU-hours."]}}